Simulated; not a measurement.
{"formula": "V6GaSb", "space_group": "Amm2", "property": "magnetic moments under pressure", "method": {"name": "r²SCAN, from cells of slightly less and more volume with the shape and atoms relaxed, at 0 K", "program": "dft", "known_error": "In our tests of r²SCAN on three strongly magnetic metals, the net moment's fall with pressure was within 12% of the measured one in two of them, but three times too small in YFe₂, and in 29 crystals whose d ln m/d ln V was 1 or more, another meta-GGA found no magnetic order in half, and typically differed by a factor of two in the rest."}, "notes": ["The values leave out spin–orbit coupling."], "caution": "The crystal's structure or ground state is in some doubt; see the notes after the results.", "structure": {"cell": {"a": 4.36, "b": 5.84, "c": 9.014}, "sites": [["V", "2a", 0, 0, 0], ["V", "2b", 0.5, 0, 0.2629], ["V", "4d", 0, 0.2334, 0.2291], ["V", "4e", 0.5, 0.2483, 0.5324], ["Ga", "2a", 0, 0, 0.4753], ["Sb", "2b", 0.5, 0, 0.7876]], "relaxed_in": "r²SCAN", "starting_structure": "a calculated one from the Alexandria database"}, "values": {"log_moment_slope_with_log_volume": null, "hydrostatic_bulk_modulus_GPa": null}, "ground_state": {"method": "r²SCAN", "program": "dft", "energy_above_hull_meV_per_atom": 76, "magnetic_order": "ferrimagnetic", "kind_of_order_is_decided_in_this_method": false}, "notes_on_the_results": {"notes": ["Under pressure the cell has a strain that costs next to nothing, so no slope is given.", "The remaining notes are on the crystal's structure and ground state.", "Another structure of this formula, one from the Materials Project in space group Pm-3, lies 28 meV per atom below the crystal.", "The magnetic order is undecided, since the lowest states are too close to rank with confidence. DFT often gives a metal weak moments that the real one lacks, so this one's may not be real."]}, "run_times": {"this_property": ["r²SCAN relaxation in a fixed cell, 4 runs (8 atoms, 768 k-points, spin-polarised): from 34 s (5 steps) to 1.9 min (4 steps) on 16 vCPUs, summing to 3.9 min."]}}